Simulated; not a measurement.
{"formula": "Mo3Os", "space_group": "Pm-3n", "property": "electric field gradients and quadrupole couplings", "method": {"name": "r²SCAN", "program": "dft", "known_error": "In our tests on 74 crystals, 83 quadrupole couplings of various elements lay typically 10% from the measured ones, and within 25% four times in five, though small ones can be far off."}, "notes": ["The gradients are for atoms at rest. Vzz is the tensor's principal value of largest size. A coupling is the size of eQVzz/h, for the isotope's tabulated quadrupole moment Q (Stone, IAEA, INDC(NDS)-0833, 2021).", "Spin–orbit coupling is left out, which can move the gradients at and beside Os. In our tests it moved some heavy elements' by next to nothing, and Bi's in Bi₂Se₃ by over half."], "values": {"sites": {"Mo": {"Vzz_1e21_V_per_m2": 2.76, "asymmetry": 0.0, "Vzz_axis": "along ⟨100⟩ (towards a neighbouring Mo)", "isotope": "95Mo", "quadrupole_coupling_size_MHz": 1.47, "highest_NQR_line_MHz": 0.44}, "Os": {"Vzz_1e21_V_per_m2": 0.0}}}, "structure": {"cell": {"a": 4.97}, "sites": [["Mo", "6c", 0.25, 0, 0.5], ["Os", "2a", 0, 0, 0]], "relaxed_in": "r²SCAN", "starting_structure": "a measured one from the Crystallography Open Database"}, "ground_state": {"method": "r²SCAN", "program": "dft", "energy_above_hull_meV_per_atom": 26, "magnetic_order": "none"}, "notes_on_the_results": {"notes": ["Among the atoms of Mo, Vzz lies along 3 different directions.", "By Löwdin's projections, Mo's d orbitals hold 5.25 electrons, and dxy + dx²−y² − (dxz + dyz)/2 − dz² is −0.22, with z along the axis of Vzz. These counts move charge from anions to cations, so they compare only between sites with like neighbours, and to about 0.03 electron. A positive imbalance makes Vzz more positive, but uneven p orbitals, which aren't counted, often outweigh it."]}, "run_times": {"this_property": ["r²SCAN single point with electric field gradients, 2 runs (8 atoms): 11 s (1,458 k-points) and 15 s (3,456 k-points) on 4 vCPUs (AMD EPYC).", "r²SCAN single point (8 atoms, 686 k-points): 7 s on 4 vCPUs (AMD EPYC).", "Together these used 2.2 vCPU-minutes."]}}